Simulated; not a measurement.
{"formula": "Zr2ZnP", "space_group": "P2_1/m", "property": "plasma frequency and Fermi velocity", "method": {"name": "r²SCAN", "program": "The DFT code and BoltzTraP2 26.3.1", "known_error": "In our tests on 28 metals, its plasma frequencies missed the measured ones by 13% in the median and were mostly too high, most of all in the magnets Fe and FeSn, at 1.7 and 2.6 times the measured."}, "notes": ["BoltzTraP2 interpolated the bands from 1062 irreducible k-points. The sums over the Fermi surface are at 300 K, without spin–orbit coupling. The plasma frequency is Drude's, unscreened. All electrons are taken to have one mean free path λ, which isn't calculated. Correlations that make electrons heavier are left out."], "structure": {"cell": {"a": 5.332, "b": 3.708, "c": 7.585, "beta": 110.15}, "sites": [["Zr", "2e", 0.1997, 0.25, 0.4196], ["Zr", "2e", 0.7302, 0.25, 0.9362], ["Zn", "2e", 0.6203, 0.25, 0.2909], ["P", "2e", 0.1363, 0.25, 0.7912]], "relaxed_in": "r²SCAN", "starting_structure": "a calculated one from the Alexandria database"}, "values": {"plasma_frequency_eV": 3.47, "rms_fermi_velocity_1e5_m_per_s": 4.31, "resistivity_times_mean_free_path_1e-16_ohm_m2": 18.4, "lowest_plasma_frequency_eV": 2.18, "highest_plasma_frequency_eV": 4.73, "resistivity_times_mean_free_path_along_best_axis_1e-16_ohm_m2": 10.0, "resistivity_times_mean_free_path_along_worst_axis_1e-16_ohm_m2": 43.2}, "ground_state": {"method": "r²SCAN", "program": "dft", "energy_above_hull_meV_per_atom": 40, "magnetic_order": "none"}, "notes_on_the_results": {"notes": ["The plasma frequency is 4.73 eV along b, 3.00 at 6° from a and 2.18 at 6° from the normal to the ab plane, with a root mean square of 3.47. On their own k-mesh, these sums have 0.44 states per eV and atom at the Fermi level.", "The resistivity times λ is 10.0 × 10⁻¹⁶ Ω m² along b, 24.6 at 8° from a and 43.2 at 8° from the normal to the ab plane, with a harmonic mean of 18.4."]}, "run_times": {"this_property": ["r²SCAN single point with band energies, 5 runs (8 atoms, 320 k-points): from 9 s (bands at 160 k-points) to 16 s (bands at 1,062 k-points) on 16 vCPUs (AMD EPYC), summing to 60 s.", "BoltzTraP2, band interpolation and Boltzmann transport, 3 runs (8 atoms, 5 bands): from 3 s (160 irreducible k-points) to 6 s (1,062 irreducible k-points) on 4 vCPUs (AMD EPYC), summing to 12 s.", "Together these used 17 vCPU-minutes."]}}